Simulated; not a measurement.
{"formula": "Cs2TcBrCl5", "space_group": "I4mm", "property": "electric field gradients and quadrupole couplings", "method": {"name": "r²SCAN+rVV10", "program": "dft", "known_error": "In our tests on 74 crystals, none a known magnet or with a U, 83 quadrupole couplings lay typically 10% from the measured ones, but small ones can be far off, and in four salts with nearly degenerate d orbitals Fe's Mössbauer splittings were mostly 1.6 to 3 times too large."}, "notes": ["The gradients are for atoms at rest. Vzz is the tensor's principal value of largest size. A coupling is the size of eQVzz/h, for the isotope's tabulated quadrupole moment Q (Stone, IAEA, INDC(NDS)-0833, 2021). A site's number counts its element's sites in the structure's order.", "The gradients are those of the magnetic state, whose order, uneven filling of the orbitals or slight distortion can give a site a gradient or an asymmetry that the structure's symmetry forbids. Where it makes a site's atoms differ, the largest is given. An NQR line leaves out the hyperfine field of that order, which would split it.", "The remaining notes are on the crystal's structure and ground state.", "Without a U, the gap in r²SCAN+rVV10 of a compound with moments on an open d shell can be several times too narrow.", "r²SCAN+rVV10 can choose the wrong magnetic order, or give one to a crystal that really has none."], "structure": {"cell": {"a": 7.302, "c": 10.1}, "sites": [["Cs", "4b", 0, 0.5, 0], ["Tc", "2a", 0, 0, 0.2505], ["Br", "2a", 0, 0, 0.0011], ["Cl", "2a", 0, 0, 0.4852], ["Cl", "8c", 0.2294, 0.2294, 0.2498]], "relaxed_in": "r²SCAN+rVV10", "starting_structure": "a calculated one from the Alexandria database"}, "values": {"sites": {"Cs": {"Vzz_1e21_V_per_m2": -1.04, "asymmetry": 0.28, "isotope": "133Cs", "quadrupole_coupling_size_MHz": 0.086, "highest_NQR_line_MHz": 0.018}, "Tc": {"Vzz_1e21_V_per_m2": 0.98, "asymmetry": 0.0, "isotope": "99Tc", "quadrupole_coupling_size_MHz": 3.04, "highest_NQR_line_MHz": 0.507}, "Br": {"Vzz_1e21_V_per_m2": 32.2, "asymmetry": 0.0, "isotope": "79Br", "quadrupole_coupling_size_MHz": 241, "highest_NQR_line_MHz": 120}, "Cl1": {"Vzz_1e21_V_per_m2": 14.6, "asymmetry": 0.0, "Vzz_axis": "along c (towards a neighbouring Tc)", "isotope": "35Cl", "quadrupole_coupling_size_MHz": 28.9, "highest_NQR_line_MHz": 14.5}, "Cl2": {"Vzz_1e21_V_per_m2": 14.5, "asymmetry": 0.01, "Vzz_axis": "at right angles to c (towards a neighbouring Tc)", "isotope": "35Cl", "quadrupole_coupling_size_MHz": 28.7, "highest_NQR_line_MHz": 14.3}}}, "ground_state": {"method": "r²SCAN+rVV10", "program": "dft", "energy_above_hull_meV_per_atom": 2, "magnetic_order": "antiferromagnetic"}, "notes_on_the_results": {"notes": ["By Löwdin's projections, Cl1's p orbital along the axis of Vzz holds 1.64 electrons, and the two across it 1.86 each on average; Cl2's p orbital along the axis of Vzz holds 1.64 electrons, and the two across it 1.86 each on average. These counts move charge from anions to cations, so they compare only between sites with like neighbours, and to about 0.03 electron. In our tests such counts followed large changes of a gradient, but not always those of about 10%."]}, "run_times": {"this_property": ["r²SCAN+rVV10 single point with electric field gradients (18 atoms, 72 k-points, spin-polarised): 39 s on 16 vCPUs (Intel Xeon).", "r²SCAN+rVV10 single point (18 atoms, 72 k-points, spin-polarised): 55 s on 16 vCPUs (Intel Xeon).", "Together these used 25 vCPU-minutes."]}}